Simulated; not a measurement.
{"formula": "As2O3", "space_group": "P2_1", "property": "effective masses", "method": {"name": "r²SCAN+rVV10 without spin–orbit coupling or phonons, as the bare bands' conductivity masses, averaged over each edge's carriers at 300 K", "program": "The DFT code and BoltzTraP2 26.3.1", "known_error": "In our tests against HSE06 with spin–orbit coupling, r²SCAN's mean masses were 8% off for the electrons of 12 semiconductors and 13% off for the holes of nine, which were mostly too light."}, "notes": ["The layers lie in the ab plane.", "A carrier's mass is the harmonic mean over directions.", "The distance to the next band is the least at one k-point, among the states within 0.1 eV of the edge.", "Coordinates of k are in the reciprocal axes of the conventional cell.", "The remaining notes are on the crystal's structure and ground state.", "A crystal with this formula and space group has been made, but this one began from another, predicted structure, and needn't have the same arrangement of atoms.", "The gap in r²SCAN+rVV10 is typically 20 to 30% too narrow, by our tests."], "caution": "The crystal's structure or ground state is in some doubt; see the notes after the results.", "structure": {"cell": {"a": 8.049, "b": 4.536, "c": 8.886, "beta": 101.8}, "sites": [["As", "2a", 0.0603, 0, 0.1257], ["As", "2a", 0.1342, 0.3475, 0.559], ["As", "2a", 0.3647, -0.0137, 0.9466], ["As", "2a", 0.4265, 0.4261, 0.3741], ["O", "2a", 0.0238, 0.3774, 0.0696], ["O", "2a", 0.0743, 0.7269, 0.5348], ["O", "2a", 0.2186, 0.3056, 0.3859], ["O", "2a", 0.281, -0.0229, 0.1199], ["O", "2a", 0.4274, 0.3662, 0.9584], ["O", "2a", 0.4552, 0.602, 0.5605]], "relaxed_in": "r²SCAN+rVV10", "starting_structure": "a calculated one from the Alexandria database"}, "values": {"electron_mass_mₑ": 1.5, "electron_masses_by_direction_mₑ": {"at 15° from a": 0.83, "at 15° from the normal to the ab plane": 1.4, "along b": 7.1}, "electron_mass_within_layers_mₑ": 1.5, "electron_density_of_states_mass_mₑ": 3.0, "effective_density_of_conduction_states_at_300_K_per_cm3": 1.3e+20, "conduction_bottom_at": "near k = (0.42, 0, 0.18)", "distance_to_the_next_conduction_band_eV": 0.15, "hole_mass_mₑ": 1.8, "hole_masses_by_direction_mₑ": {"along b": 1.3, "at 21° from a": 1.4, "at 15° from [101]": 5.6}, "hole_mass_within_layers_mₑ": 1.4, "hole_density_of_states_mass_mₑ": 2.1, "effective_density_of_valence_states_at_300_K_per_cm3": 7.6e+19, "valence_top_at": "Γ", "distance_to_the_next_valence_band_eV": 0.11}, "ground_state": {"method": "r²SCAN+rVV10", "program": "dft", "energy_above_hull_meV_per_atom": 8, "magnetic_order": "none"}, "notes_on_the_results": {"notes": ["The remaining notes are on the crystal's structure and ground state.", "The crystal's relaxation moved far from the starting structure.", "The crystal lies 8 meV per atom above another structure of this formula, a measured one (COD 9009693) in space group P2_1/c."]}, "run_times": {"this_property": ["r²SCAN+rVV10 single point with band energies, 5 runs (20 atoms, 32 k-points): from 14 s (bands at 56 k-points) to 39 s (bands at 320 k-points) on 16 vCPUs (AMD EPYC), summing to 2.5 min.", "r²SCAN+rVV10 single point with band energies (20 atoms, 32 k-points, bands at 1 k-point): 20 s on 4 vCPUs (AMD EPYC).", "BoltzTraP2, band interpolation and Boltzmann transport (20 atoms, 6 bands, 569 irreducible k-points): 6 s on 4 vCPUs (AMD EPYC).", "Together these used 43 vCPU-minutes."]}}